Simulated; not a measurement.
{"formula": "Ti2V3Al2", "space_group": "C2/m", "property": "plasma frequency and Fermi velocity", "method": {"name": "r²SCAN", "program": "The DFT code and BoltzTraP2 26.3.1", "known_error": "In our tests on 28 metals, its plasma frequencies missed the measured ones by 13% in the median and were mostly too high, most of all in the magnets Fe and FeSn, at 1.7 and 2.6 times the measured."}, "notes": ["BoltzTraP2 interpolated the bands from 720 irreducible k-points. The sums over the Fermi surface are at 300 K, without spin–orbit coupling. The plasma frequency is Drude's, unscreened. All electrons are taken to have one mean free path λ, which isn't calculated. Correlations that make electrons heavier are left out.", "These are the figures of the magnetic order that is given, and can change much with that order.", "The remaining notes are on the crystal's structure and ground state.", "r²SCAN can give a metal moments that are too large, or that the real one lacks, and can choose the wrong order.", "r²SCAN's large moments on V made several metals' volumes over 5% too large in our tests."], "values": {"plasma_frequency_eV": 1.62, "rms_fermi_velocity_1e5_m_per_s": 1.45, "resistivity_times_mean_free_path_1e-16_ohm_m2": 30.3, "lowest_plasma_frequency_eV": 1.27, "highest_plasma_frequency_eV": 1.93, "resistivity_times_mean_free_path_along_best_axis_1e-16_ohm_m2": 22.1, "resistivity_times_mean_free_path_along_worst_axis_1e-16_ohm_m2": 44.7}, "structure": {"cell": {"a": 9.263, "b": 4.384, "c": 5.316, "beta": 92.38}, "sites": [["Ti", "4i", 0.2799, 0, 0.1652], ["V", "2a", 0, 0, 0], ["V", "4i", 0.1322, 0, 0.5912], ["Al", "4i", 0.4211, 0, 0.713]], "relaxed_in": "r²SCAN", "starting_structure": "a calculated one from the Alexandria database"}, "ground_state": {"method": "r²SCAN", "program": "dft", "energy_above_hull_meV_per_atom": 43, "magnetic_order": "antiferromagnetic"}, "notes_on_the_results": {"notes": ["The plasma frequency is 1.93 eV at 26° from [10−1], 1.58 along b and 1.27 at 5° from [101], with a root mean square of 1.62. On their own k-mesh, these sums have 0.73 states per eV and atom at the Fermi level.", "The resistivity times λ is 22.1 × 10⁻¹⁶ Ω m² at 21° from [10−1], 31.8 along b and 44.7 at 9° from [101], with a harmonic mean of 30.3."]}, "run_times": {"this_property": ["r²SCAN single point with band energies, 6 runs (14 atoms, 392 k-points, spin-polarised): from 27 s (bands at 276 k-points) to 2.0 min (bands at 360 k-points) on 16 vCPUs, summing to 6.5 min.", "BoltzTraP2, band interpolation and Boltzmann transport, 3 runs (14 atoms): from 4 s (16 bands, 102 irreducible k-points) to 7 s (16 bands, 720 irreducible k-points) on 4 vCPUs (AMD EPYC), summing to 15 s.", "Together these used 1.8 vCPU-hours."]}}